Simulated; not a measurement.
{"formula": "C10H24GaN3", "space_group": "P-1", "property": "Bader charges", "method": {"name": "r²SCAN+rVV10, with Bader's analysis of the density", "program": "our DFT code", "known_error": "In our tests on over 100 crystals, our DFT code's and VASP's mean charges of an element differed by 0.01 e in the median, and by about 0.3 e at most, in perchlorates, where our DFT code's match a calculation with all the electrons."}, "notes": ["Sites are numbered by element in the order of the structure's list, and are given only where an element's atoms differ by 0.05 e or more.", "A Bader charge is not an oxidation state: in a salt it's usually smaller, and in an alloy it also counts how the atoms share the space.", "Our own script averages the atoms' charges, and gives any maximum of the density on a bond between two like atoms of a non-metal or metalloid to those atoms.", "The remaining notes are on the crystal's structure and ground state.", "In a crystal of molecules, the gap in r²SCAN+rVV10 was typically 35 to 45% narrower than by G₀W₀ in our tests."], "structure": {"cell": {"a": 8.336, "b": 9.173, "c": 9.502, "alpha": 69.36, "beta": 64.16, "gamma": 72.33}, "sites": [["N", "2i", 0.0438, 0.3481, 0.3958], ["N", "2i", 0.2316, 0.1086, 0.3159], ["N", "2i", 0.2285, 0.1546, 0.5516], ["H", "2i", 0.0305, 0.0007, 0.6691], ["H", "2i", 0.052, 0.0949, 0.793], ["H", "2i", 0.0924, 0.2913, 0.1827], ["H", "2i", 0.1079, 0.8401, 0.4728], ["H", "2i", 0.1179, 0.4548, 0.8948], ["H", "2i", 0.1463, 0.2541, 0.9119], ["H", "2i", 0.1902, 0.6841, 0.6127], ["H", "2i", 0.1837, 0.7091, 0.9243], ["H", "2i", 0.2201, 0.6537, 0.4277], ["H", "2i", 0.2225, 0.9391, 0.7251], ["H", "2i", 0.2448, 0.7645, 0.142], ["H", "2i", 0.2536, 0.3844, 0.4323], ["H", "2i", 0.2787, 0.3413, 0.1898], ["H", "2i", 0.2649, 0.0574, 0.1058], ["H", "2i", 0.3072, 0.5173, 0.9641], ["H", "2i", 0.3487, 0.5674, 0.1881], ["H", "2i", 0.3963, 0.9192, 0.2169], ["H", "2i", 0.3996, 0.479, 0.6426], ["H", "2i", 0.3931, 0.9671, 0.4496], ["H", "2i", 0.4165, 0.6804, 0.8856], ["H", "2i", 0.4178, 0.2824, 0.6439], ["H", "2i", 0.4508, 0.3231, 0.7971], ["H", "2i", 0.4511, 0.1575, 0.3368], ["H", "2i", 0.4614, 0.1053, 0.096], ["Ga", "2i", 0.0027, 0.4049, 0.7074], ["C", "2i", 0.1288, 0.7121, 0.5234], ["C", "2i", 0.1265, 0.0423, 0.6904], ["C", "2i", 0.1419, 0.3178, 0.5091], ["C", "2i", 0.1651, 0.276, 0.2604], ["C", "2i", 0.1668, 0.3687, 0.8227], ["C", "2i", 0.243, 0.6451, 0.1431], ["C", "2i", 0.2902, 0.6378, 0.9708], ["C", "2i", 0.3368, 0.0924, 0.4125], ["C", "2i", 0.3447, 0.0446, 0.1765], ["C", "2i", 0.369, 0.363, 0.7217]], "relaxed_in": "r²SCAN+rVV10", "starting_structure": "a measured one from the Crystallography Open Database"}, "values": {"mean_charges_e": {"N": -1.1, "H": 0.01, "Ga": 1.33, "C": 0.18}, "charges_of_unlike_sites_e": {"N1": -1.1, "N2": -1.08, "N3": -1.14, "H1": 0.02, "H2": 0.01, "H3": 0.04, "H4": 0.06, "H5": -0.02, "H6": -0.04, "H7": 0.03, "H8": -0.02, "H9": 0.04, "H10": 0.01, "H11": -0.02, "H12": 0.0, "H13": 0.02, "H14": 0.02, "H15": 0.0, "H16": -0.02, "H17": 0.04, "H18": -0.01, "H19": 0.03, "H20": -0.03, "H21": 0.0, "H22": -0.02, "H23": -0.01, "H24": 0.0, "C1": 0.28, "C2": 0.34, "C3": 0.31, "C4": 0.65, "C5": -0.37, "C6": -0.37, "C7": 0.0, "C8": 0.7, "C9": 0.33, "C10": -0.01}, "mean_basin_volumes_Å3": {"N": 10.1, "H": 6.7, "Ga": 11.4, "C": 8.9}}, "ground_state": {"method": "r²SCAN+rVV10", "program": "our DFT code", "energy_above_hull_meV_per_atom": 160, "magnetic_order": "none"}, "notes_on_the_results": {"notes": ["The basins leave out 3% of the cell, where the density is under 0.001 electrons per bohr³.", "The remaining notes are on the crystal's structure and ground state.", "Its volume ends 6% smaller than in the measured structure from which it began. The calculation leaves out thermal and zero-point expansion."]}, "run_times": {"this_property": ["Our DFT code, r²SCAN+rVV10 single point with Bader charges (76 atoms, 80 k-points): 37 s on 16 vCPUs (AMD EPYC)."]}}